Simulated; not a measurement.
{"formula": "KPtPaSe3", "space_group": "Cmcm", "property": "spin–orbit splittings at the band edges", "method": {"name": "r²SCAN with spin–orbit coupling", "program": "dft", "known_error": "In our tests on 11 semiconductors with no atom heavier than tellurium, r²SCAN's split-off energies were typically 5% under the measured ones (in Carrier and Wei, arXiv:cond-mat/0403409), while its gaps are usually too narrow, and its spin splittings have had only one test against measurement (Sakano et al., arXiv:1205.3005)."}, "notes": ["The bands, and so the gap, were made self-consistent with spin–orbit coupling, with no atom moved.", "The crystal has an inversion, which with time reversal keeps every level twofold, so no band's spins are split.", "Coordinates of k are in the reciprocal axes of the conventional cell.", "The remaining notes are on the crystal's structure and ground state.", "Few compounds of Pa have been made, so a missing competing phase is likelier than usual.", "The ground state's two gaps alone don't show whether spin–orbit coupling has inverted the bands.", "With spin–orbit coupling a gap in r²SCAN+rVV10 is usually too narrow, unless the bands are inverted, so it needn't be nearer the real one than the gap without."], "caution": "Some of these results are doubtful; see the notes after them.", "values": {"r²SCAN_gap_without_the_coupling_eV": 0.49, "r²SCAN_gap_with_the_coupling_eV": 0.35, "valence_top_at": "zone-boundary point k = (0, 1, 0)", "conduction_bottom_at": "near k = (0.5, 0, 0.17)", "valence_spin_splitting_meV": 0, "valence_spin_splitting_coefficient_α_eV_Å": 0, "conduction_spin_splitting_meV": 0, "conduction_spin_splitting_coefficient_α_eV_Å": 0}, "structure": {"cell": {"a": 4.045, "b": 14.624, "c": 10.287}, "sites": [["K", "4c", 0, 0.2474, 0.25], ["Pt", "4c", 0, 0.5284, 0.25], ["Pa", "4a", 0, 0, 0], ["Se", "4c", 0, 0.9229, 0.25], ["Se", "8f", 0, 0.368, 0.5535]], "relaxed_in": "r²SCAN+rVV10", "starting_structure": "a calculated one from the Alexandria database"}, "ground_state": {"method": "r²SCAN+rVV10", "program": "dft", "energy_above_hull_meV_per_atom": 11, "magnetic_order": "none"}, "notes_on_the_results": {"notes": ["In so narrow a gap the coupling may have inverted the bands, which this calculation doesn't check.", "Without the coupling, neither edge is a threefold level that lies clear of the other bands, so no split-off energy is given.", "The remaining notes are on the crystal's structure and ground state.", "In r²SCAN+rVV10, a gap as narrow as this crystal's is often half the real one, or less."]}, "run_times": {"this_property": ["r²SCAN single point, 2 runs (12 atoms): 9 s (48 k-points) and 16 s (144 k-points) on 4 vCPUs (AMD EPYC).", "r²SCAN single point with band energies (12 atoms, 96 k-points, bands at 99 k-points): 13 s on 16 vCPUs (AMD EPYC).", "r²SCAN single point with band energies (12 atoms, 96 k-points, bands at 18 k-points): 13 s on 4 vCPUs (AMD EPYC).", "r²SCAN+SOC single point with band energies (12 atoms, 81 k-points, with a search for the band edges over many further k-points): 28 s on 16 vCPUs (Intel Xeon).", "Together these used 13 vCPU-minutes."]}}